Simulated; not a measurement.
{"material": "amorphous Sb₃₅Ge₁₅Se₅₀", "nominal_atomic_percent": {"Ge": 15.0, "Sb": 35.0, "Se": 50.0}, "how_its_cells_were_made": "A learned potential (a NEP) cooled 6 melts of about 100 atoms (starting temperature 1200 K) at 0.7 K/ps, under 0.3 GPa, and another, PET-MAD, annealed them. VASP, in r²SCAN+rVV10 without spin, then relaxed each glass's atoms and volume at 0 K. The melts were cooled under a load, which was chosen to bring six trial glasses near their measured densities. So fast a quench leaves more disorder than a real glass has, and the composition may really crystallise or unmix.", "cell": "Number 1 of 6. One cell's values scatter about the glass's.", "atoms_in_the_cell": {"Ge": 15, "Sb": 34, "Se": 49}, "structure": {"method": "A learned potential's quench, last relaxed in r²SCAN+rVV10 by our DFT code.", "cubic_cell_side_angstrom": 14.289, "positions_angstrom": {"Ge": [[7.11, 14.03, 9.65], [12.92, 1.17, 4.92], [1.07, 0.61, 4.55], [6.38, 7.68, 10.43], [12.2, 10.39, 10.57], [5.09, 5.52, 10.66], [4.49, 5.82, 4.01], [6.47, 7.97, 13.53], [6.25, 13.66, 6.16], [12.8, 5.46, 1.21], [13.45, 2.23, 8.64], [13.56, 1.43, 12.12], [12.52, 12.68, 7.75], [6.22, 3.42, 11.77], [9.34, 0.12, 3.88]], "Sb": [[2.88, 13.84, 0.36], [0.95, 3.36, 7.05], [1.5, 11.41, 13.75], [6.18, 9.02, 2.98], [3.96, 2.4, 5.4], [12.34, 4.11, 10.17], [4.06, 11.12, 2.97], [6.01, 13.27, 11.95], [5.78, 10.88, 8.7], [9.69, 13.53, 12.33], [5.7, 3.79, 0.99], [9.9, 8.66, 1.14], [12.23, 8.96, 7.27], [3.37, 9.5, 0.63], [1.52, 8.15, 2.39], [6.64, 0.38, 1.5], [0.11, 10.97, 4.51], [3.34, 0.07, 11.84], [2.75, 8.68, 8.22], [7.63, 1.01, 13.14], [9.82, 5.68, 3.78], [10.48, 5.58, 8.22], [13.11, 2.85, 1.79], [10.42, 2.21, 0.66], [1.11, 7.36, 6.27], [8.38, 9.71, 4.88], [7.75, 3.05, 7.86], [0.29, 10.1, 8.84], [11.11, 13.64, 0.47], [2.76, 3.1, 9.29], [13.12, 8.08, 13.36], [2.32, 8.48, 11.23], [8.61, 10.78, 12.14], [0.96, 4.7, 11.04]], "Se": [[5.23, 7.79, 5.06], [7.3, 4.82, 13.53], [11.37, 2.24, 11.76], [10.68, 8.83, 9.32], [8.29, 6.8, 2.01], [8.31, 12.85, 2.42], [14.05, 5.66, 7.84], [2.44, 11.91, 11.34], [6.73, 8.52, 8.22], [4.26, 5.95, 1.65], [7.73, 10.06, 0.3], [4.07, 5.26, 8.51], [9.21, 7.32, 5.7], [5.16, 12.55, 0.71], [11.11, 10.34, 12.84], [11.52, 5.99, 13.53], [8.93, 2.23, 2.86], [0.7, 3.05, 13.09], [2.29, 5.42, 4.87], [0.93, 13.03, 3.1], [8.14, 11.99, 8.9], [12.08, 6.87, 3.02], [11.66, 13.8, 3.75], [13.89, 9.9, 2.12], [2.1, 0.52, 6.64], [3.2, 6.19, 12.14], [0.26, 0.69, 10.07], [4.29, 2.88, 13.29], [2.42, 9.77, 4.84], [5.08, 0.27, 4.34], [11.56, 12.75, 9.87], [11.97, 0.77, 7.16], [5.24, 9.39, 11.67], [8.25, 5.09, 9.45], [8.84, 1.37, 9.54], [0.61, 6.42, 0.41], [2.28, 2.28, 3.34], [13.53, 13.98, 13.72], [11.32, 11.22, 6.32], [5.31, 0.31, 8.14], [10.3, 10.16, 3.21], [9.99, 3.58, 6.61], [12.41, 3.4, 4.25], [8.61, 14.24, 6.15], [0.56, 12.28, 7.45], [5.63, 11.38, 6.1], [13.97, 7.63, 10.97], [5.96, 4.05, 4.46], [8.34, 7.62, 11.79]]}}, "density": {"method": "The volume that VASP's r²SCAN+rVV10 gave after the learned potential's quench.", "known_error": "It was about 4% under the measured density in 32 chalcogenide glasses and films.", "g_per_cm3": 5.18}, "thermal_conductivity": {"method": "Calculated by the harmonic theory of Allen and Feldman, in r²SCAN+rVV10 without spin, by our plane-wave PAW DFT code. That relaxed the cell's atoms again at its volume, to 0.003 eV/Å, and found its force constants by perturbation theory, at 300 eV and Γ. They were interpolated to 4×4×4 wavevectors, with the long-ranged forces of the Born charges. A mode's diffusivity sums its couplings to the others by the heat flux, and we gave that sum's delta function a Gaussian's standard deviation of 0.36 meV, which is four spacings of the lower half of the modes. The modes have Bose–Einstein statistics, and the structure is frozen at every temperature. Anharmonicity, the long free paths of sound waves, any electrons' heat and a film's interfaces are left out.", "known_error": "It usually reads low, and it failed its check on changes. For about 35 chalcogenide glasses and films at room temperature, it gave a median of about 0.75 of the measured value, and 0.6 to 1.15 for eight in ten. Most bulk selenides read about 0.7, as did Ge₂Sb₂Te₅, the best-measured film, while one laboratory's films and two Te-rich glasses mostly read high. It followed the changes among bulk Ge–Ga–Se glasses, but among like tellurides it did worse than assuming none. Other temperatures are unchecked, and many such glasses soften or crystallise below 600 K.", "at_300_k_w_per_m_k": 0.163, "along_x_y_and_z_at_300_k_w_per_m_k": [0.155, 0.172, 0.163], "by_temperature_w_per_m_k": {"100 K": 0.148, "150 K": 0.157, "200 K": 0.16, "250 K": 0.162, "300 K": 0.163, "400 K": 0.164, "500 K": 0.165, "600 K": 0.165}}, "dielectric_response": {"method": "Perturbation theory in r²SCAN+rVV10 by our DFT code, on one shifted k-point, with the ions' part from the harmonic modes at Γ. One soft mode can dominate that part in a cell.", "known_error": "These weren't checked against measurements, and defect levels in a quenched cell's gap can inflate them. In 99 chalcogenide cells the electronic constant was a median 6% above that of a method in VASP, and the static one 9%. In this cell, the program warned that the k-points may be too few for this response.", "electronic_dielectric_constant": 12.6, "static_dielectric_constant": 24.5, "mean_born_charges_e": {"Ge": 2.35, "Sb": 1.96, "Se": -2.08}}, "run_times": ["r²SCAN+rVV10 relaxation, perturbation theory with a field and Allen–Feldman sums in our DFT code (98 atoms): 1,104 s on 16 vCPUs (AMD EPYC)."]}